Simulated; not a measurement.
{"formula": "ZnNiO2", "space_group": "R-3m", "property": "orbital make-up of the electronic states", "method": {"name": "r²SCAN+U (U = 2.4 eV on Ni), with Löwdin's projections of the states", "program": "our DFT code", "known_error": "In our tests on eleven compounds of Cr to Ni, VASP's U, which acts on other orbitals than our DFT code's, gave the d states 1 to 9 points more of the valence edge, in one made the lowest empty state another band's, and moved the d states' centre up by up to 0.4 eV and the anion's p down by up to 0.6 in the five where those were compared, while another choice of orbitals often changes a share by 10 to 60% of itself."}, "notes": ["Our DFT code projects the states on free atoms' orbitals, made orthogonal by Löwdin's method, and our own script averages over energy, so counts and shares are approximate.", "A shell's centre is the mean energy of the middle 80% of its filled states, over all its element's atoms, and its marks are the means around their 10% and 90% points. Its count includes its share of the bonds, so a formally empty shell has one too.", "What a shell has below the lowest energy that is counted, as in the 2s bands of N, O and F, is left out, so its count can be short.", "In our tests against measurement (in arXiv:1505.05245 and arXiv:2007.11150), r²SCAN put the d states of Zn and Cd 1.6 to 3.2 eV too high.", "Energies are from the valence-band top, and states are counted down to −12 eV, or −17 for Zn 3d. A shell may have gaps between its marks, so its centre is a mean and needn't be a level. Weight in a distant band can pull a mark far out, and the centre too.", "The U lowers the filled states of the shell that it acts on and raises the empty ones, so these figures depend on its size.", "The shares of the highest filled and the lowest empty state are means over any states that are degenerate with them. Those within 0.3 eV can differ, since a flatter band nearby can outweigh that state.", "The remaining notes are on the crystal's structure and ground state.", "In our tests on oxides of divalent Mn or Ni, the gap in r²SCAN with a U was mostly too narrow, by up to 1.8 eV.", "r²SCAN+U can choose the wrong magnetic order, or give one to a crystal that really has none."], "caution": "Some of these results are doubtful; see the notes after them.", "structure": {"cell": {"a": 2.991, "c": 14.633}, "sites": [["Zn", "3a", 0, 0, 0], ["Ni", "3b", 0, 0, 0.5], ["O", "6c", 0, 0, 0.2488]], "relaxed_in": "r²SCAN+U (U = 2.4 eV on Ni)", "starting_structure": "a calculated one from the Alexandria database"}, "values": {"filled_shells": {"Zn 3d": {"electrons_per_atom": 9.9, "centre_eV": -4.98, "lower_mark_eV": -6.1, "upper_mark_eV": -2.9}, "Ni 3d": {"electrons_per_atom": 8.2, "centre_eV": -2.89, "lower_mark_eV": -5.6, "upper_mark_eV": -1.2}, "O 2p": {"electrons_per_atom": 5.3, "centre_eV": -3.31, "lower_mark_eV": -6.3, "upper_mark_eV": -0.7}}, "shares_within_0.3_eV_of_the_valence_band_top_percent": {"O 2p": 71, "Ni 3d": 20, "Zn 3d": 8, "the rest": 2}, "shares_within_0.3_eV_of_the_conduction_band_bottom_percent": {"O 2p": 5, "the rest": 94}, "shares_of_the_highest_filled_state_percent": {"O 2p": 73, "Ni 3d": 18, "Zn 3d": 8, "the rest": 1}, "shares_of_the_lowest_empty_state_percent": {"O 2p": 1, "the rest": 99}}, "ground_state": {"method": "r²SCAN+U", "program": "our DFT code", "energy_above_hull_meV_per_atom": 61, "magnetic_order": "antiferromagnetic"}, "notes_on_the_results": {"notes": ["The rest of the states lies in shells that aren't named, such as most elements' outer s, or in no orbital, as between the atoms. At the conduction-band bottom it is so large that the named shells are a poor description. Most metals' empty p shells aren't projected on, so their neighbours' counts and shares take in part of that weight."]}, "run_times": {"this_property": ["Our DFT code, r²SCAN+U single point with density of states (8 atoms, 10×10×10 k-mesh, 21×21×21 k-mesh for the density of states, spin-polarised): 39 s on 16 vCPUs (AMD EPYC)."]}}